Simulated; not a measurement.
{"formula": "Y3Cu4Ge4", "space_group": "Immm", "property": "electric field gradients and quadrupole couplings", "method": {"name": "r²SCAN", "program": "dft", "known_error": "In our tests on 74 crystals, 83 quadrupole couplings of various elements lay typically 10% from the measured ones, and within 25% four times in five, though small ones can be far off."}, "notes": ["The gradients are for atoms at rest. Vzz is the tensor's principal value of largest size. A coupling is the size of eQVzz/h, for the isotope's tabulated quadrupole moment Q (Stone, IAEA, INDC(NDS)-0833, 2021). A site's number counts its element's sites in the structure's order.", "The remaining notes are on the crystal's structure and ground state.", "A crystal with this formula and space group has been made, but this one began from another, predicted structure, and needn't have the same arrangement of atoms."], "caution": "Some of these results are doubtful; see the notes after them.", "values": {"sites": {"Y1": {"Vzz_1e21_V_per_m2": 1.47, "asymmetry": 0.38}, "Y2": {"Vzz_1e21_V_per_m2": 1.92, "asymmetry": 0.06}, "Cu1": {"Vzz_1e21_V_per_m2": -0.52, "asymmetry": 0.9, "Vzz_axis": "along c", "isotope": "63Cu", "quadrupole_coupling_size_MHz": 2.75, "highest_NQR_line_MHz": 1.55}, "Cu2": {"Vzz_1e21_V_per_m2": 3.71, "asymmetry": 0.14, "Vzz_axis": "along a", "isotope": "63Cu", "quadrupole_coupling_size_MHz": 19.7, "highest_NQR_line_MHz": 9.9}, "Ge1": {"Vzz_1e21_V_per_m2": 7.39, "asymmetry": 0.81, "isotope": "73Ge", "quadrupole_coupling_size_MHz": 35.0, "highest_NQR_line_MHz": 5.52}, "Ge2": {"Vzz_1e21_V_per_m2": 1.2, "asymmetry": 0.86, "isotope": "73Ge", "quadrupole_coupling_size_MHz": 5.71, "highest_NQR_line_MHz": 0.893}}}, "structure": {"cell": {"a": 4.017, "b": 4.087, "c": 24.267}, "sites": [["Y", "2a", 0, 0, 0], ["Y", "4j", 0.5, 0, 0.3503], ["Cu", "4i", 0, 0, 0.2508], ["Cu", "4j", 0.5, 0, 0.096], ["Ge", "4i", 0, 0, 0.4489], ["Ge", "4j", 0.5, 0, 0.1926]], "relaxed_in": "r²SCAN", "starting_structure": "a calculated one from the Alexandria database"}, "ground_state": {"method": "r²SCAN", "program": "dft", "energy_above_hull_meV_per_atom": 26, "magnetic_order": "none"}, "notes_on_the_results": {"notes": ["By Löwdin's projections, Cu1's d orbitals hold 9.70 electrons, and dxy + dx²−y² − (dxz + dyz)/2 − dz² is +0.03, with z along the axis of Vzz; Cu2's d orbitals hold 9.68 electrons, and dxy + dx²−y² − (dxz + dyz)/2 − dz² is −0.06, with z along the axis of Vzz. These counts move charge from anions to cations, so they compare only between sites with like neighbours, and to about 0.03 electron. A positive imbalance makes Vzz more positive, but uneven p orbitals, which aren't counted, often outweigh it.", "At Y1, Y2, Ge1 and Ge2, a coarser mesh of k-points may change the gradient by up to a quarter, or by 0.04 × 10²¹ V/m² where it is small.", "Where the asymmetry is near 1, Vzz's sign and axis say little.", "The remaining notes are on the crystal's structure and ground state.", "The crystal lies 26 meV per atom above another structure of this formula, one from the Materials Project in space group Immm too but with its atoms arranged differently."]}, "run_times": {"this_property": ["r²SCAN single point with electric field gradients, 2 runs (11 atoms): 13 s (560 k-points) and 24 s (960 k-points) on 16 vCPUs (Intel Xeon).", "r²SCAN single point (11 atoms, 560 k-points): 25 s on 16 vCPUs (Intel Xeon).", "Together these used 17 vCPU-minutes."]}}